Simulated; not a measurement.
{"material": "amorphous Si₅₀Al₃₆Ti₁₄ oxide", "nominal_atomic_percent": {"Al": 12.77, "O": 64.54, "Si": 17.73, "Ti": 4.96}, "how_its_cells_were_made": "The learned potential PET-MAD-S 1.6 cooled 6 melts of about 100 atoms (starting temperature 3900 to 4400 K) at 86 to 97 K/ps, with its pressure corrected to DFT's, to 45% of their starting temperature, and then to 300 K in a few ps. VASP, in r²SCAN+rVV10 without spin, then relaxed each glass's atoms and volume at 0 K. Springs kept the hot anions from pairing. So fast a quench leaves more disorder than a real glass has, and the composition may really crystallise or unmix.", "cell": "Number 4 of 6. One cell's values scatter about the glass's.", "atoms_in_the_cell": {"Al": 12, "O": 64, "Si": 18, "Ti": 5}, "structure": {"method": "A learned potential's quench, last relaxed in r²SCAN+rVV10 by our DFT code.", "cubic_cell_side_angstrom": 10.618, "positions_angstrom": {"Al": [[7.95, 6.38, 0.93], [3.65, 7.07, 7.85], [8.75, 7.08, 3.4], [3.57, 2.54, 6.52], [5.95, 4.19, 1.31], [4.48, 9.77, 0.27], [4.27, 9.73, 6.19], [2.88, 5.06, 0.71], [8.28, 3.32, 5.61], [4.04, 0.7, 4.08], [6.42, 5.89, 3.91], [4.59, 4.26, 9.23]], "O": [[10.05, 9.73, 6.36], [10.0, 3.5, 5.72], [2.16, 3.9, 1.87], [8.39, 5.78, 7.6], [4.69, 9.65, 2.03], [3.69, 8.07, 6.35], [4.36, 3.46, 5.32], [3.68, 2.03, 3.01], [3.53, 7.93, 3.7], [7.37, 10.42, 3.2], [6.32, 5.89, 0.5], [5.47, 0.37, 10.13], [9.08, 3.62, 8.95], [0.81, 1.14, 5.93], [7.42, 0.14, 5.87], [6.15, 7.61, 3.24], [8.74, 7.88, 1.56], [10.24, 1.53, 10.43], [3.81, 3.24, 8.07], [5.04, 9.8, 4.53], [9.03, 5.94, 10.24], [7.89, 6.46, 4.95], [9.97, 7.22, 6.12], [6.36, 4.03, 9.09], [2.86, 5.77, 6.93], [4.96, 6.04, 4.97], [1.26, 10.2, 8.23], [7.36, 3.17, 1.73], [0.6, 8.39, 10.19], [0.3, 5.43, 8.32], [2.8, 10.0, 10.44], [7.51, 2.74, 7.03], [9.8, 3.9, 2.71], [1.03, 2.94, 8.79], [10.35, 9.97, 1.46], [3.83, 6.51, 0.9], [6.92, 4.14, 4.8], [4.8, 6.19, 8.96], [9.28, 8.7, 4.01], [4.49, 3.97, 0.38], [10.38, 6.57, 2.98], [7.77, 5.8, 2.59], [1.23, 8.42, 4.79], [2.56, 10.4, 3.78], [7.56, 8.22, 6.81], [2.68, 8.01, 8.82], [7.58, 1.79, 9.6], [1.61, 8.45, 2.13], [3.74, 0.85, 5.94], [5.37, 4.41, 2.99], [9.82, 1.24, 7.91], [2.01, 5.57, 4.09], [7.67, 10.12, 8.55], [1.24, 2.8, 3.93], [2.71, 4.92, 9.57], [1.2, 5.93, 1.13], [7.79, 10.25, 0.48], [1.42, 1.4, 1.72], [1.95, 3.34, 6.36], [5.48, 9.77, 7.37], [8.28, 2.1, 4.2], [5.82, 1.71, 4.2], [5.41, 8.34, 10.38], [9.32, 1.38, 2.14]], "Si": [[9.41, 5.33, 8.81], [7.02, 0.28, 9.82], [7.44, 3.02, 8.6], [10.61, 0.93, 1.24], [10.31, 8.57, 5.27], [8.65, 2.8, 2.6], [0.23, 0.24, 7.16], [2.18, 8.89, 3.55], [1.84, 9.2, 9.44], [0.76, 2.7, 5.49], [8.41, 6.92, 6.42], [5.53, 3.4, 4.28], [7.2, 0.8, 4.42], [7.05, 9.72, 7.12], [4.98, 8.69, 3.27], [2.2, 2.47, 2.64], [10.24, 2.3, 9.04], [5.04, 6.81, 10.51]], "Ti": [[3.3, 6.43, 5.17], [1.87, 4.45, 8.07], [0.77, 5.06, 2.85], [0.37, 7.62, 1.19], [8.57, 9.78, 1.96]]}}, "density": {"method": "The volume that VASP's r²SCAN+rVV10 gave after the learned potential's quench.", "known_error": "It was 4% from the measured density (root mean square) in 45 oxide glasses and dense films.", "g_per_cm3": 2.9}, "thermal_conductivity": {"method": "Calculated by the harmonic theory of Allen and Feldman, in r²SCAN+rVV10 without spin, by our plane-wave PAW DFT code. That relaxed the cell's atoms again at its volume, to 0.003 eV/Å, and found its force constants by perturbation theory, at 500 eV and Γ. They were interpolated to 4×4×4 wavevectors, with the long-ranged forces of the Born charges. A mode's diffusivity sums its couplings to the others by the heat flux, and we gave that sum's delta function a Gaussian's standard deviation of 1.5 meV, which is four spacings of the lower half of the modes. The modes have Bose–Einstein statistics, and the structure is frozen at every temperature. Anharmonicity, the long free paths of sound waves, any electrons' heat and a film's interfaces are left out.", "known_error": "It usually reads low, and it failed its check on films. For about 55 bulk oxide glasses at room temperature, it gave a median 0.8 of the measured value, and 0.65 to 1.1 for eight in ten. About a quarter of those were measured as diffusivities, which we multiplied by our own heat capacities. For 19 oxide and nitride films the median was 0.8 too, but that range was 0.5 to 1.6, and it predicted the changes between one laboratory's films no better than assuming none. In–Zn and In–Ga–Zn oxides read 0.45 to 0.75, and no oxide of Hf or Zr could be checked. Other temperatures are nearly unchecked, and the cold values can be much lower still, as Si₃N₄'s was at 100 K.", "at_300_k_w_per_m_k": 1.19, "along_x_y_and_z_at_300_k_w_per_m_k": [1.18, 1.12, 1.26], "by_temperature_w_per_m_k": {"100 K": 0.522, "150 K": 0.774, "200 K": 0.956, "250 K": 1.09, "300 K": 1.19, "400 K": 1.32, "500 K": 1.39, "600 K": 1.44}}, "dielectric_response": {"method": "Perturbation theory in r²SCAN+rVV10 by our DFT code, on a shifted 2×2×2 mesh, with the ions' part from the harmonic modes at Γ. One soft mode can dominate that part in a cell.", "known_error": "These weren't themselves checked against measurements. In 356 oxide cells both constants were a median 2% above those of a method in VASP, whose static constant erred by about 25% against measured oxides. That one was 1.6 to 1.8 times too high for five of nine films with much La or Zr, and only 0.4 to 0.6 of the four highest measured constants, those of Nb₂O₅, SrTa₂O₆, LaLuO₃ and a bismuth borate.", "electronic_dielectric_constant": 2.87, "static_dielectric_constant": 7.74, "mean_born_charges_e": {"Al": 2.87, "O": -1.84, "Si": 3.43, "Ti": 4.35}}, "run_times": ["r²SCAN+rVV10 relaxation, perturbation theory with a field and Allen–Feldman sums in our DFT code (99 atoms): 453 s on 16 vCPUs (AMD EPYC)."]}